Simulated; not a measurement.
{"title": "P (adatom) + Si (top layer) → P (top layer) + Si (adatom), on Si(001)-2×1, with its path", "sort": "an adatom's exchange into the top layer", "process": "epitaxy on Si from the vapour, or its doping, pretreatment or contamination", "equation": "P (adatom) + Si (top layer) → P (top layer) + Si (adatom)", "surface": "Si(001)-2×1: rows of dimers, eight to a cell. It is clean. Before the step it holds one adatom, in the lowest place that was found outside the top layer. The displaced atom ends wherever the lowest path that was found leaves it, which needn't be its own lowest place.", "series": [{"series": "an adatom's exchange into the top layer, as the dopant changes (crystal: Si; face: (001)-2×1; cover: none)", "what_changes": "the dopant", "here": "P"}, {"series": "an adatom's exchange into the top layer, as the crystal changes (dopant: P; face: (001)-2×1; cover: none)", "what_changes": "the crystal", "here": "Si"}, {"series": "an adatom's exchange into the top layer, as the crystal changes (dopant: P; face: (001)-2×1; cover: none; strain: that of growth on Si)", "what_changes": "the crystal", "here": "Si"}, {"series": "an adatom's exchange into the top layer, as the strain changes (dopant: P; crystal: Si; face: (001)-2×1; cover: none)", "what_changes": "the strain", "here": "none"}, {"series": "an adatom's exchange into the top layer, as the top layers change (dopant: P; crystal: Si; face: (001)-2×1; cover: none)", "what_changes": "the top layers", "here": "the crystal's own"}], "method": {"slab": "The slab has 7 atomic layers, and was built at the bulk's r²SCAN+rVV10 lattice constants. Its lowest two layers are held, as is the underside's ending of H. The top's reconstruction and cover were chosen, and weren't tested against others. For this record DFT relaxed all but the 64 held atoms of the slab's 145 (Si₁₁₂PH₃₂), in a periodic cell of 15.37 by 15.37 Å at 90° (2.36 nm²) that is 22.5 Å high.", "dft": "Plane-wave PAW DFT in our DFT code, with a cutoff of 510 eV (around which the plane waves fade out), the single k-point (0.25, 0.25), Gaussian smearing of 0.02 eV and a dipole correction. Structures were converged on r²SCAN+rVV10's own forces, to 0.03 eV/Å unless a doubt says otherwise, by our optimiser, in which a learned potential only chooses the next point. Each energy is then a single point with a search for lower electronic states, magnetic ones included. The values in HSE06-D3(BJ), rev-vdW-DF2 and RPBE are such single points on r²SCAN+rVV10's structures, and not those methods' own minima or saddles. RPBE has no dispersion term, so can put a state that dispersion binds, as it does a large adsorbed molecule, far too high.", "search": "Paths were searched with the potential PET-MAD (PET-MAD-S 1.6, learned from r²SCAN without spin), with D3(BJ) added. It relaxed 48 chains of images to 8 given ends, and found 46 paths, repeats included. 3 of the lowest paths were then tried in DFT. The record gives one that runs downhill from the gas if there is one, and otherwise the lowest, preferring those without side reactions. Each saddle has a negative curvature in DFT, and was followed down on both sides. A lower path, or another reaction altogether, may exist.", "zero_point_terms": "They are harmonic, from the vibrations of 6 atoms at and around the reacting bonds, with all the others held. Each is for r²SCAN+rVV10's own states, and needn't suit a method whose value is between others.", "warnings": "The optimiser's points go through the program's interface for dynamics, which can warn of a trajectory's energy whenever the search jumps to an unrelated structure. A real change of electronic state at a given structure shows against its single point, and is then listed as a doubt."}, "known_errors": ["This sort of step hasn't been checked against measurements. Where 17 of our saddles' energies from the gas were set against experiments, mostly for small molecules on silicon and metals, r²SCAN+rVV10 was off by 0.38 eV on average (70% of their mean size), and too low in 16. On the same structures the error was 0.30 eV (55%) in rev-vdW-DF2, 0.28 eV (51%) in RPBE.", "In 94 random steps of this kind, a second search with two to four times the tries found a path more than 0.1 eV lower, or one with no barrier, in 6, where barriers averaged 1.0 eV. Six slower ones hadn't ended, and neither search can find a mechanism that wasn't among its routes.", "On our structures, mostly of non-metals, VASP's single points repeated 133 of r²SCAN+rVV10's barriers to 0.008 eV on average (1% of their mean size), and 159 reaction energies to 0.012 eV (1%). A finer k-mesh moved such values by under 0.01 eV on average (under 1%), and by 0.17 eV at most.", "Energies are electronic ones, extrapolated to no smearing, with no zero-point, thermal or entropy terms and no spin–orbit coupling. They hold for this slab and coverage, and the slab's size wasn't varied for this case."], "doubts": ["Some of these results are doubtful; see the notes after them."], "reacting_bonds": {"site_and_mechanism": "the P adatom takes a top Si atom's place, and pushes it out onto the surface"}, "outcome": "Three saddles were found on the path.", "values": [{"quantity": "barrier", "definition": "The energy of saddle 3 less that of the surface before the step. It's the path's largest rise from a minimum to a later saddle.", "eV": null}, {"quantity": "reverse barrier", "definition": "The energy of saddle 3 less that of the path's end. It's the largest such rise on the way back from the path's end.", "eV": null}, {"quantity": "reaction energy", "definition": "The energy of the path's end less that of the surface before the step. It's negative where the step releases energy. The product is the minimum in which this path ends, and may not be the lowest.", "eV": {"r²SCAN+rVV10": 0.44, "HSE06-D3(BJ)": 0.42}, "zero_point_term_to_add_eV": {"r²SCAN+rVV10": -0.01}}, {"quantity": "reaction energy to the lowest product found", "definition": "The same equation's energy, to the lowest product of a separate search over sites and conformers, which a learned potential proposed and DFT relaxed. No path to that product was calculated. This case's series take this value. In it Si6 is bonded to Si5, Si1 and Si17; P145 is bonded to Si22, Si18 and Si5.", "eV": {"r²SCAN+rVV10": -0.36, "HSE06-D3(BJ)": -0.34, "rev-vdW-DF2": -0.33, "RPBE": -0.31}, "agreement": "The slab's 3 methods with dispersion agree on the sign, and span 0.03 eV, or 8% of r²SCAN+rVV10's value. RPBE, without dispersion, has the same sign as r²SCAN+rVV10."}], "notes": ["Where two minima follow each other on the path, the saddle between them wasn't located. They can differ in conformation or in bonding.", "No rate is given, since the barrier or the vibrations that were calculated don't support one.", "HSE06-D3(BJ)'s values are less sure, since the program warned of the surface before the step, saddle 1, saddle 2, saddle 3 and the path's end (dispersion reference change).", "rev-vdW-DF2's values are less sure, since the program warned of saddle 1 and saddle 3 (changed order, unconfirmed state)."], "states": {"about": "All of these are r²SCAN+rVV10's, unless a key names another method. An atom's number is its place in the cell, and a bonded neighbour is any atom within about 1.3 times the sum of the covalent radii, which at a saddle can be a mere contact. Energies count from the surface before the step, with any arriving gas far away. An imaginary wavenumber is from DFT's curvature along a direction that the optimiser's model gave, so its size is a lower limit. Bader's charges are left out where their basins were doubtful, and on a slab with covalent bonds between like atoms, where their signs can mislead. Löwdin's are on another scale, and are too positive by the electrons that their orbitals miss, as their mean shows. Atoms' moments are Hirshfeld's. A slab's gap and edges are those of the whole thin slab at its k-points, surface states and underside included, so they aren't the material's own. Those points omit Γ, so they can overstate even the slab's gap, and serve only to compare states. The dipole is the whole cell's, and is positive where its positive end is on top.", "in_order": [{"state": "the surface before the step", "is": "a minimum", "energy_eV": 0.0, "bonded_neighbours_Å": {"Si6": "P145 2.27, Si5 2.34, Si18 2.39, Si22 2.41", "P145": "Si22 2.27, Si6 2.27, Si10 2.29"}, "loewdin_charges_e": {"Si6": 0.2, "P145": -0.07, "mean of all atoms": 0.04}, "moments_muB": {"cell": 1.0}, "gap_eV": {"r²SCAN+rVV10": 0.53, "HSE06-D3(BJ)": 0.89}, "band_edges_from_the_vacuum_eV": {"r²SCAN+rVV10": {"highest_filled": -5.24, "lowest_empty": -4.71}, "HSE06-D3(BJ)": {"highest_filled": -5.39, "lowest_empty": -4.5}}, "dipole_e_Å": -0.31}, {"state": "the path's start", "is": "a minimum", "energy_eV": 0.0}, {"state": "saddle 1", "is": "a saddle", "energy_eV": 0.1, "imaginary_wavenumber_per_cm": 122, "bonded_neighbours_Å": {"Si6": "P145 2.28, Si5 2.35, Si18 2.38, Si22 2.39", "P145": "Si22 2.27, Si10 2.27, Si6 2.28"}, "loewdin_charges_e": {"Si6": 0.18, "P145": -0.07, "mean of all atoms": 0.04}, "moments_muB": {"cell": -1.0, "Si5": -0.52, "Si14": 0.45, "Si13": -0.44, "Si2": -0.39}, "gap_eV": {"r²SCAN+rVV10": 0.46, "HSE06-D3(BJ)": 0.79}, "dipole_e_Å": -0.23}, {"state": "intermediate 1", "is": "a minimum", "energy_eV": 0.07}, {"state": "saddle 2", "is": "a saddle", "energy_eV": 1.1, "imaginary_wavenumber_per_cm": 109, "bonded_neighbours_Å": {"Si6": "Si22 2.30, Si5 2.32, Si18 2.40, P145 2.32", "P145": "Si6 2.32, Si10 2.37"}, "loewdin_charges_e": {"Si6": 0.14, "P145": -0.15, "mean of all atoms": 0.04}, "moments_muB": {"cell": 1.0, "Si9": 0.51, "Si5": 0.35, "P145": -0.34}, "gap_eV": {"HSE06-D3(BJ)": 0.72}, "dipole_e_Å": -0.34, "other_bonds_since_the_reactants": "Si22–P145 parted"}, {"state": "intermediate 2", "is": "a minimum", "energy_eV": 0.9, "other_bonds_since_the_reactants": "Si5–P145 formed, and Si22–P145 parted"}, {"state": "intermediate 3", "is": "a minimum", "other_bonds_since_the_reactants": "Si5–P145 formed, and Si10–P145 and Si22–P145 parted"}, {"state": "saddle 3", "is": "a saddle", "energy_eV": 1.6, "imaginary_wavenumber_per_cm": 111, "bonded_neighbours_Å": {"Si6": "P145 2.27, Si22 2.29", "P145": "Si5 2.24, Si6 2.27, Si18 2.36"}, "loewdin_charges_e": {"Si6": 0.08, "P145": -0.11, "mean of all atoms": 0.04}, "moments_muB": {"cell": 1.0, "Si5": 0.48, "Si2": 0.46, "Si14": -0.46, "Si13": 0.45}, "gap_eV": {"r²SCAN+rVV10": 0.55, "HSE06-D3(BJ)": 0.89}, "dipole_e_Å": -0.29, "other_bonds_since_the_reactants": "Si5–P145 and Si18–P145 formed, and Si5–Si6, Si6–Si18, Si10–P145 and Si22–P145 parted"}, {"state": "the path's end", "is": "a minimum", "energy_eV": 0.44, "bonded_neighbours_Å": {"Si6": "P145 2.35, Si10 2.38, Si22 2.42", "P145": "Si22 2.34, Si6 2.35, Si5 2.37, Si18 2.39"}, "loewdin_charges_e": {"Si6": 0.08, "P145": 0.03, "mean of all atoms": 0.04}, "moments_muB": {"cell": 1.0, "Si14": 0.46, "Si13": -0.41}, "gap_eV": {"r²SCAN+rVV10": 0.56, "HSE06-D3(BJ)": 0.89}, "dipole_e_Å": -0.26, "other_bonds_since_the_reactants": "Si5–P145, Si6–Si10 and Si18–P145 formed, and Si5–Si6, Si6–Si18 and Si10–P145 parted"}]}, "structures": {"about": "Positions in Å of the reacting groups and the atoms that hold them, with the vacuum along +z. The slab is periodic in its plane, so two bonded atoms may be printed a cell apart. The minima and saddles are r²SCAN+rVV10's.", "the path's start": "Si5 0.56 3.87 14.86; Si6 2.90 4.01 14.85; Si10 2.77 7.54 14.85; Si18 3.77 2.02 13.86; Si22 3.83 5.77 13.49; P145 3.97 5.80 15.75", "saddle 1": "Si5 0.61 3.93 14.91; Si6 2.95 4.00 14.88; Si10 2.73 7.51 14.87; Si18 3.77 1.99 13.88; Si22 3.83 5.74 13.49; P145 3.99 5.83 15.75", "saddle 2": "Si5 0.89 4.02 14.83; Si6 3.21 4.04 14.83; Si10 2.96 7.26 15.00; Si18 3.78 1.89 13.93; Si22 3.73 5.77 13.39; P145 2.77 5.50 16.58", "saddle 3": "Si5 0.65 3.74 14.93; Si6 4.42 4.63 15.43; Si10 3.36 7.59 15.22; Si18 3.62 1.98 13.91; Si22 3.80 5.88 13.61; P145 2.68 3.20 15.70", "the path's end": "Si5 0.67 3.88 15.26; Si6 4.34 5.67 15.83; Si10 3.01 7.47 15.02; Si18 3.70 1.95 13.85; Si22 3.76 5.70 13.48; P145 3.01 3.99 14.89"}, "notes_on_the_results": {"doubts": ["In at least one state a bare dimer is flat, with opposed spins, where the clean face's are buckled. ", "The program warned of the lowest product in HSE06-D3(BJ) (dispersion reference change).", "A lower electronic state turned up at the path's end, and was relaxed there. The path itself was followed in a higher one.", "Another proposed path, which might be lower, came to nothing in DFT. The path has a hump, at which no saddle was found.", "The single point of saddle 1 has a force of 0.17 eV/Å, where the run that made its structure had 0.02.", "The program warned of the electronic state or energy of saddle 1 (changed order).", "The program warned of the electronic state or energy of intermediate 3 (changed order)."]}, "run_times": ["relaxations with the learned potential PET-MAD and D3(BJ), 5 runs (145 atoms): 62 to 195 s each on 8 vCPUs (AMD EPYC, Intel Xeon).", "r²SCAN+rVV10 relaxation in our DFT code, with the learned potential PET-MAD choosing the steps, 9 runs (145 atoms): 168 to 857 s each on 16 vCPUs (AMD EPYC, Intel Xeon).", "r²SCAN+rVV10 single point in our DFT code, with a search for lower electronic states, 17 runs (145 atoms): 117 to 614 s each on 16 vCPUs (AMD EPYC, AMD EPYC 9755, Intel Xeon).", "search for the step's paths with the learned potential PET-MAD and D3(BJ), 2 runs (145 atoms): 3,699 to 9,820 s each on 16 vCPUs (AMD EPYC, Intel Xeon).", "r²SCAN+rVV10 search for saddles and their ends in our DFT code, with the learned potential PET-MAD choosing the steps, 2 runs (145 atoms): 24,652 to 37,664 s each on 16 vCPUs (AMD EPYC).", "search for the lowest product with the learned potential PET-MAD and D3(BJ) (145 atoms): 147 s on 16 vCPUs (AMD EPYC).", "rev-vdW-DF2 single point in our DFT code, with a search for lower electronic states, 3 runs (145 atoms): 121 to 338 s each on 16 vCPUs (AMD EPYC, Intel Xeon).", "RPBE single point in our DFT code, with a search for lower electronic states, 3 runs (145 atoms): 74 to 259 s each on 16 vCPUs (AMD EPYC, Intel Xeon).", "HSE06-D3(BJ) single point in our DFT code, with a search for lower electronic states, 2 runs (145 atoms): 31 to 33 s each on one H200.", "r²SCAN+rVV10 force constants by finite differences in our DFT code, 6 runs (145 atoms): 765 to 2,852 s each on 16 vCPUs (AMD EPYC, Intel Xeon).", "rev-vdW-DF2 single points on 4 structures in our DFT code, with a search for lower electronic states (145 atoms): 1,013 s on 16 vCPUs (AMD EPYC).", "RPBE single points on 4 structures in our DFT code, with a search for lower electronic states (145 atoms): 843 s on 16 vCPUs (AMD EPYC).", "HSE06-D3(BJ) single points on 4 structures in our DFT code, with a search for lower electronic states (145 atoms): 2,590 s on 16 vCPUs (AMD EPYC).", "HSE06-D3(BJ) single point in our DFT code, with a search for lower electronic states (145 atoms): 557 s on 16 vCPUs (AMD EPYC)."]}